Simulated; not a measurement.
{"formula": "CeSe2I2", "space_group": "C2/m", "property": "one free layer's structure and bands, and the energy to peel it off the crystal", "method": {"name": "r²SCAN+rVV10, with HSE06 for the gap that is marked so", "program": "dft", "known_error": "In our tests its exfoliation energies lay within the wide scatter of measurements for three crystals and 35% under the one measurement for a fourth, the gaps of 11 monolayers were on average a fifth narrower than tunnelling spectra give on a substrate (which itself narrows them), and the ionisation energies of three dichalcogenides were within 0.15 eV of the usual values on a substrate, so that with the narrow gaps their affinities came out 0.4 to 0.6 eV too large, while wide-gap BN's ionisation energy was 1.5 eV too small. Those tests were all without HSE06."}, "notes": ["Here k is in the reciprocal vectors of the layer's cell.", "The layer's other figures leave out spin–orbit coupling.", "The shortest contact between the crystal's layers is Se–Se.", "The layer was relaxed with about 14 Å of vacuum between its images, keeping its symmetry, and wasn't tested for distortions or unstable vibrations. Its cell is converged to about 0.3% by its stress, with any steps made between relaxations in fixed cells.", "The space group and the ground state are the bulk crystal's, as are the sizes of the errors in the later notes, though their warnings about the method hold for the layer too.", "The remaining notes are on the crystal's structure and ground state.", "r²SCAN leaves the 4f electron of trivalent Ce at the Fermi level, which can make an insulator a metal. A partly filled 4f shell has several states in r²SCAN, and a calculation can end in one that is up to 0.1 eV per atom above the lowest."], "caution": "Some of these results are doubtful; see the notes after them.", "structure": {"free_layer": {"layer_group_in_its_standard_setting": "c2/m11", "cell": {"a": 7.615, "b": 7.72, "gamma": 119.55}, "columns": ["element", "x", "y", "height_Å"], "atoms": [["Ce", 0.1451, 0.2901, 0.0], ["Ce", 0.8549, 0.7099, 0.0], ["Se", 0.9784, 0.0, -2.183], ["Se", 0.7342, 0.0, -0.805], ["Se", 0.2658, 0.0, 0.805], ["Se", 0.0216, 0.0, 2.183], ["I", 0.1295, 0.6077, -1.858], ["I", 0.5219, 0.3923, -1.858], ["I", 0.4781, 0.6077, 1.858], ["I", 0.8705, 0.3923, 1.858]], "relaxed_in": "r²SCAN+rVV10"}, "bulk_crystal": {"cell": {"a": 7.579, "b": 13.491, "c": 7.623, "beta": 111.33}, "sites": [["Ce", "4g", 0, 0.1437, 0], ["Se", "4i", 0.1276, 0, 0.3101], ["Se", "4i", 0.3102, 0, 0.1234], ["I", "8j", 0.2617, 0.3059, 0.2547]], "relaxed_in": "r²SCAN+rVV10", "starting_structure": "a calculated one from the Alexandria database"}}, "values": {"exfoliation_energy_meV_per_Å2": 12.1, "exfoliation_energy_meV_per_atom": 62, "exfoliation_energy_from_a_better_stacking_meV_per_Å2": 12.9, "layer_band_gap_eV": 0.77, "layer_gap_is_direct": null, "layer_least_direct_gap_eV": 0.78, "layer_least_direct_gap_at": "k = (0.5, 0)", "layer_band_gap_hse06_eV": 1.61, "layer_band_gap_with_spin_orbit_eV": 0.68, "layer_ionisation_energy_eV": 6.16, "layer_electron_affinity_eV": 5.39, "layer_magnetic_order": "none", "layer_thickness_between_outermost_nuclei_Å": 4.37, "layer_strain_when_freed_percent": {"least": -0.5, "greatest": 0.5}, "layer_spacing_in_the_crystal_Å": 7.1, "shortest_contact_between_layers_Å": 4.03}, "ground_state": {"method": "r²SCAN+rVV10", "program": "dft", "energy_above_hull_meV_per_atom": 39, "magnetic_order": "none"}, "notes_on_the_results": {"notes": ["By an estimate from runs of rigid layers, the crystal would gain 0.8 meV/Å² by sliding its layers to another stacking.", "The layer's gap comes out indirect, with its valence top at k = (0.5, 0) and its conduction bottom at k = (0, 0.5), but by under 0.1 eV, too little for the method to settle.", "In HSE06, by the DFT code, at the same positions and without spin–orbit coupling, the layer's gap is 1.61 eV, direct or nearly so. The crystal's gap in HSE06 is 1.53 eV.", "In the DFT code's r²SCAN+rVV10, the layer's gap is 0.68 eV with spin–orbit coupling and 0.77 eV without.", "The remaining notes are on the crystal's structure and ground state.", "The crystal's relaxation moved far from the starting structure.", "At its size, the gap in r²SCAN+rVV10 is typically 20 to 40% too narrow, by our tests, and can be under half the real one.", "Its Ce comes out tetravalent, with no moment, which is doubtful in a compound without N, O, F or Cl: in our tests Ce was trivalent in all 30 such compounds that had a gap and a measured structure, though most of their formulas ask for that. So the real crystal, if it exists, may have moments on Ce, and then a narrower gap or none, whatever the method's usual error."]}, "run_times": {"this_property": ["r²SCAN+rVV10 single point, 6 runs (10 atoms): from 20 s to 63 s (both of those: 96 k-points) on 4 vCPUs (Intel Xeon), summing to 4.4 min.", "r²SCAN+rVV10 single point, 3 runs (10 atoms, 96 k-points): 12 to 21 s each on 16 vCPUs, summing to 49 s.", "r²SCAN+rVV10 relaxation in a fixed cell, 4 runs (10 atoms, 16 k-points, cell with vacuum): from 9 s (4 steps) to 34 s (5 steps) on 16 vCPUs, summing to 79 s.", "r²SCAN+rVV10 single point with band energies, 4 runs (10 atoms, 16 k-points, cell with vacuum): from 24 s to 29 s (both of those: bands at 38 k-points) on 16 vCPUs (Intel Xeon), summing to 1.8 min.", "HSE06 single point with band energies (10 atoms, 9 k-points, bands at 2 k-points, cell with vacuum): 2.5 min on 32 vCPUs (Intel Xeon).", "HSE06 single point with band energies (10 atoms, 40 k-points, bands at 1 k-point): 3.0 min on 16 vCPUs (Intel Xeon).", "r²SCAN+rVV10+SOC single point with band energies (10 atoms, 16 k-points, bands at 12 k-points, cell with vacuum): 42 s on 16 vCPUs (Intel Xeon).", "Together these used 3.7 vCPU-hours."]}}